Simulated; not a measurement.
{"formula": "Ba2CaGa2As4", "space_group": "C2/m", "property": "lattice thermal conductivity", "of": {"temperature_K": 300}, "method": {"name": "the phonons' Boltzmann equation with three-phonon, four-phonon and isotope scattering, and wave-like tunnelling between branches, on forces from r²SCAN+rVV10", "program": "The DFT code, phono3py 4.13 and FourPhonon 1.3, with our own scripts for the force constants", "known_error": "In our test of r²SCAN near 300 K on 44 crystals that are bonded in three dimensions, it lay typically 13% above single crystals' measured values and 50% above polycrystals', and one in ten was off by a factor of 2."}, "notes": ["Ba and Ca are ordered here on sites with like surroundings, over which a real sample may mix them at random. The conductivity is the ordered model's. Scattering by disorder is left out, so the disordered alloy's may be several times lower, above all where it mixes unlike masses.", "The conductivity is a mean over directions, for the perfect lattice as it is at 0 K, whether or not that survives to this temperature.", "The force constants were fitted to the forces in 158 randomly displaced supercells, without the long-range forces of Born charges, for which the crystal's gap in r²SCAN+rVV10 is too narrow.", "The strongest bonds set the cubic forces' share, which says little of a loosely held atom.", "The carriers' medians are weighted by the heat that each mode carries, and that of the free path needn't be the product of the other two. These medians follow whichever modes still carry the heat, so more scattering can raise them.", "The carriers' speed along a direction is only its part that way, and the figures that name no direction are of the mean.", "Branches are counted from the lowest at each wavevector.", "The phonons' mesh has 1,350 wavevectors, and a listed mode's share of the heat is that of all its equivalent wavevectors together. The modes nearest Γ also stand for the longer waves that the mesh misses, so their shares, and those of the lowest frequencies, depend on the mesh.", "Tunnelling between branches is in the conductivity, and is left out of the shares of the heat and of the medians.", "An element's sites are numbered in the order in which the structure lists them.", "Wavevectors q are in the reciprocal axes of the conventional cell."], "caution": "The crystal's structure or ground state is in some doubt; see the notes after the results.", "structure": {"cell": {"a": 15.885, "b": 4.15, "c": 7.72, "beta": 109.42}, "sites": [["Ba", "4i", 0.1259, 0, 0.5521], ["Ca", "2a", 0, 0, 0], ["Ga", "4i", 0.3338, 0, 0.023], ["As", "4i", 0.2106, 0, 0.1816], ["As", "4i", 0.4784, 0, 0.255]], "relaxed_in": "r²SCAN+rVV10", "starting_structure": "a calculated one from the Alexandria database"}, "values": {"conductivity_W_per_m_K": 2.0, "conductivity_by_axis_W_per_m_K": {"a": 1.5, "b": 3.0, "c": 1.4}, "principal_conductivities_W_per_m_K": [1.4, 1.6, 3.0], "isotopically_pure_conductivity_W_per_m_K": 2.0, "conductivity_in_100_nm_grains_W_per_m_K": 1.5, "conductivity_by_axis_within_one_100_nm_grain_W_per_m_K": {"a": 1.1, "b": 2.3, "c": 0.99}, "frequency_below_which_heat_is_carried_in_100_nm_grains_cm-1": {"50%": 50, "90%": 110}, "percent_of_heat_by_the_lowest_three_branches_in_100_nm_grains": 63, "lattice_thermal_diffusivity_mm2_per_s": 1.3, "isochoric_heat_capacity_MJ_per_m3_K": 1.49, "heat_carriers": {"median_free_path_nm": 21, "median_speed_km_per_s": 2.0, "median_lifetime_ps": 10, "percent_of_heat_capacity_that_carries_half_the_heat": 1.3}, "heat_carriers_along_the_best_direction": {"median_speed_km_per_s": 1.4, "median_lifetime_ps": 8.0, "percent_of_heat_capacity_that_carries_half_the_heat": 1.7}, "heat_carriers_along_the_worst_direction": {"median_speed_km_per_s": 1.4, "median_lifetime_ps": 13, "percent_of_heat_capacity_that_carries_half_the_heat": 0.44}, "frequency_below_which_heat_is_carried_cm-1": {"50%": 42, "90%": 98}, "percent_of_heat_by_frequency_cm-1": {"0 to 20": 13, "20 to 40": 35, "40 to 60": 23, "60 to 80": 12, "80 to 100": 7, "100 to 120": 4, "120 to 140": 1, "over 140": 4}, "percent_of_heat_by_branch": {"1": 20, "2": 25, "3": 26, "4": 4, "5": 4, "6": 2, "7 to 27": 18}, "modes_that_carry_the_most_heat": [{"branch": 3, "at": "q = (0, 1/15, 0)", "equivalent_wavevectors": 2, "frequency_cm-1": 23, "speed_km_per_s": 4.2, "lifetime_ps": 81, "percent_of_heat": 4.0}, {"branch": 3, "at": "q = (0, 0, 1/9)", "equivalent_wavevectors": 2, "frequency_cm-1": 21, "speed_km_per_s": 4.0, "lifetime_ps": 55, "percent_of_heat": 2.2}, {"branch": 3, "at": "q = (1/5, 1/15, 0)", "equivalent_wavevectors": 4, "frequency_cm-1": 28, "speed_km_per_s": 4.0, "lifetime_ps": 23, "percent_of_heat": 1.6}, {"branch": 3, "at": "q = (1/5, 1/15, −1/9)", "equivalent_wavevectors": 4, "frequency_cm-1": 30, "speed_km_per_s": 3.8, "lifetime_ps": 22, "percent_of_heat": 1.4}, {"branch": 3, "at": "q = (1/5, 0, 0)", "equivalent_wavevectors": 2, "frequency_cm-1": 17, "speed_km_per_s": 3.8, "lifetime_ps": 43, "percent_of_heat": 1.3}, {"branch": 2, "at": "q = (1/5, 1/15, 0)", "equivalent_wavevectors": 4, "frequency_cm-1": 17, "speed_km_per_s": 2.3, "lifetime_ps": 45, "percent_of_heat": 1.1}, {"branch": 2, "at": "q = (0, 1/15, 1/9)", "equivalent_wavevectors": 4, "frequency_cm-1": 18, "speed_km_per_s": 2.3, "lifetime_ps": 43, "percent_of_heat": 1.0}, {"branch": 3, "at": "q = (1/5, 0, −1/9)", "equivalent_wavevectors": 2, "frequency_cm-1": 20, "speed_km_per_s": 3.6, "lifetime_ps": 32, "percent_of_heat": 1.0}], "heat_capacity_weighted_anharmonic_linewidth_percent_of_frequency": 1.9, "cubic_forces_at_classical_thermal_displacements_percent_of_harmonic": 21, "four_phonon_percent_of_heat_carrying_phonons_scattering": 5, "tunnelling_percent_of_conductivity": 5}, "ground_state": {"method": "r²SCAN+rVV10", "program": "dft", "energy_above_hull_meV_per_atom": 6, "magnetic_order": "none"}, "notes_on_the_results": {"notes": ["The direction of the lowest principal value lies 22° from c.", "The conductivity would be 6% higher without four-phonon scattering, and 2% lower in the relaxation-time approximation.", "Our own correction for the longest sound waves, which phono3py's mesh samples poorly, gives 10% of the conductivity.", "The grains' walls are taken to scatter every phonon. The conductivity in grains includes 0.10 W/(m K) of tunnelling, which was calculated again with the walls' scattering added to the modes' widths. The values by axis within one grain include tunnelling.", "Tunnelling isn't calculated again for the mean values without four-phonon scattering and with one isotope of each element, but is held at 0.10 W/(m K).", "By the fitted force constants, the lowest optical mode at Γ is 58 cm⁻¹, moving the atoms mostly along b, with 96% of its kinetic energy on Ba; and the lowest mode of the waves that double the cell, at q = (0, 0, 1/2), is 33 cm⁻¹, moving the atoms mostly along b, with 40% of its kinetic energy on As (25% on As1 and 15% on As2), 31% on Ba and 24% on Ga. Under 40 cm⁻¹ the fit can be off by tens of cm⁻¹, and can hide a weak instability. A mode can be low because its atoms are heavy, so these shares needn't show which atom is held most loosely.", "A separate calculation of its harmonic spectrum, by frozen waves, found no imaginary mode at its own wavevectors.", "The remaining notes are on the crystal's structure and ground state.", "In r²SCAN+rVV10, a gap as narrow as this crystal's is often half the real one, or less."]}, "run_times": {"this_property": ["Drawing of randomly displaced supercells: 1 s on 4 vCPUs (AMD EPYC).", "r²SCAN+rVV10 single point, 162 runs: from 9 s (36 atoms, 18 k-points) to 50 s (45 atoms, 24 k-points) on 16 vCPUs (AMD EPYC), summing to 62 min.", "phono3py and FourPhonon, phonon Boltzmann transport with three-phonon scattering and randomly sampled four-phonon processes, after a fit of force constants to given forces (9 atoms, 1,350 three-phonon q-points): 5.9 min on 16 vCPUs (AMD EPYC).", "Together these used 18 vCPU-hours."]}}